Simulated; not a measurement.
{"formula": "CoGeTe", "space_group": "Pbca", "property": "point defect", "of": {"defect": "N on Te's site"}, "method": {"name": "HSE06 supercell at one k-point, with the atoms held where r²SCAN left them after a search in PBEsol, and corrected for its size", "program": "VASP 6.6.1, with our DFT code for the band gap and the permittivities, and pydefect 0.10.1 for the correction"}, "notes": ["VASP then ran HSE06 on three of the defect's structures and on the perfect cell, with the atoms held. Those are the states that were stable in r²SCAN or might become so, and the hybrid hasn't tested any other charge. The valence-band top is the perfect cell's highest level, moved by r²SCAN's step from its k-point to the true top, and the gap of 0.8 eV is HSE06's by our DFT code. These values leave out spin–orbit coupling, which hardly changes the ground state's gap."], "caution": "Some of these results are doubtful; see the notes after them.", "values": {}, "structure": {"cell": {"a": 6.168, "b": 6.208, "c": 11.128}, "sites": [["Co", "8c", 0, 0.1105, 0.1108], ["Ge", "8c", 0.1631, 0.2256, 0.9315], ["Te", "8c", 0.1184, 0.0093, 0.6755]], "relaxed_in": "r²SCAN", "starting_structure": "a calculated one from the Materials Project"}, "ground_state": {"method": "r²SCAN", "program": "our DFT code", "energy_above_hull_meV_per_atom": 18, "magnetic_order": "none"}, "notes_on_the_results": {"notes": ["Charges from +1 to −1 were calculated, in a supercell of 96 atoms whose images lie 12.4 Å apart. There, at one mean-value k-point, away from Γ, VASP relaxed twelve defect structures with PBEsol, and then, with r²SCAN, the best at each charge that the defect held. A relaxation stops, often at its first step in the second functional, once it is predicted to gain under 4 meV more in the first or 8 meV in the second, and that gain is counted. One that runs out of steps may have up to 50 meV left. The size correction (after Kumagai and Oba) uses a static permittivity of 31 to 33 by axis, from our DFT code's perturbation theory with r²SCAN. That functional gives this crystal a direct gap of only 0.34 eV, so the permittivity is a rough one, from a coarse k-mesh that avoids the points of high symmetry.", "Its levels in HSE06 aren't settled, since not every run finished soundly.", "Counting from the valence-band top, the study from r²SCAN's energies, in the same gap, has (+1/0) at 0.17 eV; (0/−1) at 0.33 eV.", "These further numbers aren't settled. By HSE06's own states, at +1 and −1, (+1/−1) lies 0.00 eV above the valence-band top.", "The remaining notes are on the crystal's structure and ground state.", "The ground state's band edges weren't searched for again with spin–orbit coupling, so its gap with that may be too wide.", "In r²SCAN, a gap as narrow as this crystal's is often half the real one, or less."], "on_the_method": {"known_error": "Only two deep acceptors' levels were checked, which were 0.06 and 0.13 eV deeper than measured."}}, "run_times": {"this_property": ["Our DFT code, r²SCAN single point (24 atoms, 24 k-points): 14 s on 4 vCPUs (AMD EPYC).", "Our DFT code, HSE06 single point with band energies, 3 runs (24 atoms, 54 k-points): from 6.4 min (bands at 4 k-points) to 9.2 min (bands at 10 k-points) on 32 vCPUs (AMD EPYC), summing to 24 min.", "Our DFT code, HSE06 single point (24 atoms, 54 k-points): 3.9 min on 32 vCPUs (AMD EPYC).", "Our DFT code, r²SCAN single point with band energies (24 atoms, 75 k-points, bands at 4 k-points): 10 s on 16 vCPUs (AMD EPYC).", "Our DFT code, r²SCAN DFPT permittivity and Born charges with their ground state (24 atoms, 18 k-points): 14 min on 16 vCPUs (AMD EPYC).", "Our DFT code, r²SCAN DFPT Γ-point phonons with their ground state (24 atoms, 18 k-points): 1.7 h on 16 vCPUs (AMD EPYC).", "pydefect, finite-size charge corrections, 14 runs: 2 to 4 s each on 4 vCPUs, summing to 36 s.", "Its runs, timed or not, include those on the perfect crystal, and the semilocal search for the defect's structures."]}}